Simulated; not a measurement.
{"formula": "La2SnO2", "space_group": "I4/mmm", "property": "optical response and colour of a metal", "method": {"name": "r²SCAN", "program": "dft", "known_error": "In our tests on 21 metals, its reflectance near 633 nm missed the measured one by 4 percentage points in the median, but by 19 to 28 in copper, TiN and AuAl₂, and in an earlier test by 38 in VN."}, "notes": ["The spectrum is that of independent particles, without local fields or spin–orbit coupling. The free electrons' damping isn't calculated, but taken as 0.1 eV. The transitions between bands are smeared by 0.1 eV, and their lifetimes, which would smooth peaks and dips, are left out.", "A reflectance is a flat surface's at normal incidence, and the colour is that of its mirror reflection in daylight. They and ε are means over polarisations. The film is free-standing and has that mean ε, and the sunlight is AM1.5G. The sphere is far smaller than the wavelength, and a value for a range is a mean over photon energy. The dip is the lowest clear local minimum from 390 to 750 nm, and its place is only rough.", "r²SCAN misplaces the f levels of La, so the transitions from or to them are unreliable.", "The lowest plasmon is taken as the first energy at which ε₁ rises through zero with an ε₂ under 2, or under 5 if that zero is sharp. The strongest peak of energy loss can lie far higher."], "structure": {"cell": {"a": 4.011, "c": 14.88}, "sites": [["La", "4e", 0, 0, 0.3334], ["Sn", "2a", 0, 0, 0], ["O", "4d", 0, 0.5, 0.25]], "relaxed_in": "r²SCAN", "starting_structure": "a calculated one from the Alexandria database"}, "values": {"unscreened_plasma_energy_of_free_electrons_eV": 4.04, "least_unscreened_plasma_energy_over_polarisations_eV": 0.55, "polarisation_of_plasmon_and_onset": "across c", "lowest_plasmon_eV": 2.0, "interband_onset_eV": null, "width_of_clear_window_above_plasmon_eV": 0.66, "reflectance_percent": {"450 nm": 29, "550 nm": 12, "633 nm": 36, "650 nm": 47}, "permittivity_at_633_nm": {"ε1": 2.9, "ε2": 0.43}, "dip_in_reflectance": {"wavelength_nm": 580, "reflectance_percent": 10}, "interband_ε2": {"0.5 eV": 4.0, "0.75 eV": 1.4, "1 eV": 0.68, "1.25 eV": 0.43, "1.5 eV": 0.31, "2 eV": 0.22, "3 eV": 10, "5 eV": 4.0}, "colour_CIELAB": {"L*": 46, "a*": 25, "b*": -24, "C*": 34}, "sunlight_absorbed_by_an_opaque_piece_percent": 51, "daylight_through_a_10_nm_film_percent": 90, "width_of_hyperbolic_range_eV": 1.64, "absorption_of_a_small_sphere_in_water_um2_per_um3": {"400 to 700 nm": 6.2, "700 to 1350 nm": 27}, "mean_interband_ε2_from_800_to_2500_nm": 1.0}, "ground_state": {"method": "r²SCAN", "program": "dft", "energy_above_hull_meV_per_atom": 0, "magnetic_order": "none"}, "notes_on_the_results": {"notes": ["The free electrons' plasma energy is 4.04 eV (4.9 across c and 0.6 along c). The plasmon is given for light polarised across c, where the crystal conducts best. With the transitions between bands, the lowest plasmon lies at 2.00 eV, where that polarisation's ε₁ rises through zero and ε₂, with the free electrons' part, is 0.45. By axis, the lowest plasmons are: 2.00 eV across c and 4.86 eV (a zero at 0.16 eV is too damped) along c.", "Up to 8 eV, the mean ε₂ of the transitions between bands has local peaks of 14 at 3.1 eV, 5.5 at 6.4 eV and 4.9 at 7.2 eV. For light polarised across c, the ε₂ of the transitions between bands is already over 1 at 0.3 eV, the lowest energy that is looked at, so no onset is given. But it falls under 1 higher up. Counting only energies below 5 eV, it stays there longest from 0.88 eV, and that stretch ends at 2.66 eV. It stays under 1 from the plasmon up to 2.66 eV, which is a clear window of 0.66 eV.", "At 633 nm, by axis, ε is −0.37 + 0.47i across c and 9.6 + 0.36i along c. Depending on the polarisation, it reflects 41% across c and 26% along c, a contrast of 14 points by the unrounded values.", "Between 0.5 and 5 eV, a small sphere of it in water absorbs with its most prominent peak at 1.67 eV, where its cross-section for each volume is 162 μm² per μm³ and ε is −3.5 + 0.73i for the polarisation that absorbs most. The sphere's plasmon needs ε₁ near −3.5 and a small ε₂.", "From 0.3 eV, the lowest energy that is looked at, to 1.94 eV the crystal is hyperbolic: ε₁ is negative for one polarisation and positive for another, and in both larger in size than ε₂. The loss matters least at 1.15 eV, where ε is −15 + 2.1i across c and 7.6 + 0.56i along c. Its upper end is set by the negative ε₁, and just beyond it ε is −0.45 + 0.48i across c."]}, "run_times": {"this_property": ["r²SCAN single point with independent-particle optics (5 atoms, 512 k-points, 58 empty bands): 10 min on 4 vCPUs (AMD EPYC)."]}}